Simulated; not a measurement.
{"formula": "ScNi2", "space_group": "Fd-3m", "property": "relaxed structure and ground state", "method": {"name": "LAK", "program": "VASP 6.6.1", "in_general": "The crystal is relaxed with density functional theory in VASP, a plane-wave PAW code, using LAK, a meta-GGA functional, with spin. DFT starts from a learned potential's guess (PET-MAD or PET-OMat) where that lies near the starting structure, and from the starting structure too where the guess goes far. A few collinear magnetic orders are tried wherever a moment survives, and the relaxation keeps the starting symmetry unless such an order lowers it. All this is at 0 K, for perfectly ordered crystals, without zero-point energy, spin–orbit coupling, a Hubbard U or long-range dispersion forces. VASP gives the energies, forces and stresses, and our own optimiser moves the atoms and the cell, with the stress corrected for the finite cutoff."}, "values": {"volume_Å3_per_atom": 13.97, "density_g_per_cm3": 6.43, "formation_energy_eV_per_atom": -0.377, "band_gap_eV": 0.0, "magnetic_order": "none"}, "structure": {"origin_choice": 2, "cell": {"a": 6.948}, "sites": [["Sc", "8a", 0.125, 0.125, 0.125], ["Ni", "16d", 0.5, 0.5, 0.5]], "relaxed_in": "LAK", "starting_structure": "a measured one from the Crystallography Open Database", "before_relaxation": {"space_group": "Fd-3m", "origin_choice": 2, "cell": {"a": 6.906}, "sites": [["Sc", "8a", 0.125, 0.125, 0.125], ["Ni", "16d", 0.5, 0.5, 0.5]]}}, "measured": ["Measured at an unlisted temperature: a = 6.906 Å (Izvestiya Akademii Nauk SSSR, Metally, page 203, 1984; COD 1522484). The relaxed volume is 1.8% larger."], "notes_on_the_results": {"notes": ["Relaxed ScNi₂: space group Fd-3m, 6 atoms in the primitive cell, 13.97 Å³ per atom, 6.43 g/cm³", "Neighbours: Sc has 12 Ni at 2.88 Å and 4 Sc at 3.01 Å. Ni has 6 Ni at 2.46 Å and 6 Sc at 2.88 Å [icosahedron].", "Formation energy: −0.377 eV per atom, from hcp Sc (space group P6_3/mmc, ferromagnetic in LAK, unlike the real metal) and ferromagnetic fcc Ni (space group Fm-3m).", "Magnetism: no moments.", "This is the lowest state found from two collinear starts. On the structure relaxed from parallel spins, rougher runs with fewer k-points give the states these energies in meV per Sc or Ni atom: no moments, −0.2; weak moments, 0. With the full k-points, and relaxed only where that promised a gain, this state lies 0.3 meV per Sc or Ni atom below the state whose large Ni spins are parallel. Relaxing this order promised next to no gain, so its structure is the one to which the parallel start relaxed.", "Band gap (LAK): none, so it is a metal. The density of states at the Fermi level, averaged over about 0.1 eV, is 0.72 per eV per atom."]}, "run_times": {"this_calculation": ["VASP, LAK single point, 5 runs (6 atoms): from 1.8 min (7×7×7 k-mesh, light settings) to 8.5 min (8×8×8 k-mesh, spin-polarised) on 4 vCPUs (AMD EPYC), summing to 21 min.", "The learned potential PET-OMat, finite-difference Hessian to precondition DFT's relaxation, 2 runs (6 atoms): 14 to 17 s each on 4 vCPUs (AMD EPYC).", "VASP, LAK relaxation, 2 runs (6 atoms, 6×6×6 k-mesh, spin-polarised, 5 steps): 20 to 21 min each on 4 vCPUs (AMD EPYC).", "VASP, LAK single point with band energies (6 atoms, 8×8×8 k-mesh, bands at 68 k-points): 5.1 min on 4 vCPUs (AMD EPYC).", "Together these used 4.5 vCPU-hours."]}}